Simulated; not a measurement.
{"formula": "Yb4Ni6Al23", "space_group": "C2/m", "property": "Bader charges", "method": {"name": "r²SCAN, with Bader's analysis of the density", "program": "our DFT code", "known_error": "In our tests on over 100 crystals, our DFT code's and VASP's mean charges of an element differed by 0.01 e in the median, and by about 0.3 e at most, in perchlorates, where our DFT code's match a calculation with all the electrons."}, "notes": ["Sites are numbered by element in the order of the structure's list, and are given only where an element's atoms differ by 0.05 e or more.", "A Bader charge is not an oxidation state: in a salt it's usually smaller, and in an alloy it also counts how the atoms share the space.", "Our own script averages the atoms' charges, and gives any maximum of the density on a bond between two like atoms of a non-metal or metalloid to those atoms.", "Electrons between the atoms, as in an electride, count as an atom's unless the density has a maximum there.", "The values leave out spin–orbit coupling.", "The remaining notes are on the crystal's structure and ground state.", "r²SCAN binds trivalent Yb too weakly, by about 0.6 eV for each Yb atom beyond its usual error, and divalent YbCl₂ by 0.4, in our tests against measurement. It also puts Yb's filled 4f levels too high, which narrows the gap of a compound of divalent Yb or closes it."], "caution": "The crystal's structure or ground state is in some doubt; see the notes after the results.", "values": {"mean_charges_e": {"Yb": 1.25, "Ni": -3.79, "Al": 0.77}, "charges_of_unlike_sites_e": {"Ni1": -3.54, "Ni2": -3.72, "Ni3": -4.1, "Al1": -0.41, "Al2": -0.3, "Al3": 1.44, "Al4": 0.9, "Al5": 0.69, "Al6": 1.13, "Al7": 1.49, "Al8": 0.7, "Al9": 0.32, "Al10": 1.05, "Al11": 1.43, "Al12": 0.23}, "mean_basin_volumes_Å3": {"Yb": 15.8, "Ni": 28.2, "Al": 13.0}}, "structure": {"cell": {"a": 15.766, "b": 4.049, "c": 18.008, "beta": 112.72}, "sites": [["Yb", "4i", 0.2637, 0, 0.7178], ["Yb", "4i", 0.4243, 0, 0.0927], ["Ni", "4i", 0.0069, 0, 0.635], ["Ni", "4i", 0.2284, 0, 0.8981], ["Ni", "4i", 0.3109, 0, 0.4334], ["Al", "2a", 0, 0, 0], ["Al", "4i", 0.08, 0, 0.1857], ["Al", "4i", 0.0903, 0, 0.5497], ["Al", "4i", 0.0922, 0, 0.7798], ["Al", "4i", 0.1448, 0, 0.3559], ["Al", "4i", 0.2014, 0, 0.0204], ["Al", "4i", 0.2555, 0, 0.5471], ["Al", "4i", 0.2719, 0, 0.1762], ["Al", "4i", 0.379, 0, 0.9051], ["Al", "4i", 0.39, 0, 0.3373], ["Al", "4i", 0.4321, 0, 0.5615], ["Al", "4i", 0.468, 0, 0.7202]], "relaxed_in": "r²SCAN", "starting_structure": "a measured one from the Crystallography Open Database"}, "ground_state": {"method": "r²SCAN", "program": "our DFT code", "energy_above_hull_meV_per_atom": 0, "magnetic_order": "none"}, "notes_on_the_results": {"notes": ["The remaining notes are on the crystal's structure and ground state.", "Spin–orbit coupling takes the ground state's density of states at the Fermi level from 0.31 to 0.57 per eV per atom. So large a change may come from a sharp peak, and is then unreliable."]}, "run_times": {"this_property": ["Our DFT code, r²SCAN single point with Bader charges (33 atoms, 225 k-points): 99 s on 16 vCPUs (AMD EPYC)."]}}